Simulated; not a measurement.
{"formula": "MnGeTe3", "space_group": "R-3", "property": "one free layer's structure and bands, and the energy to peel it off the crystal", "method": {"name": "r²SCAN+rVV10", "program": "dft", "known_error": "Layers with moments or a Hubbard U are all but untested against measurement, and in our tests of r²SCAN+rVV10 on others its exfoliation energies lay within the wide scatter of measurements for three crystals and 35% under the one measurement for a fourth, and of gapless layers only graphene has been compared, whose work function it put 0.3 eV too low."}, "notes": ["The layer's values leave out spin–orbit coupling.", "The free layer keeps the order of spins that it has within the crystal, and no other was tried.", "r²SCAN can give a metal moments that the real one lacks, so the layer's may be false, and so may the bands that it has with them.", "The shortest contact between the crystal's layers is Te–Te.", "The layer was relaxed with about 14 Å of vacuum between its images, keeping its symmetry, and wasn't tested for distortions or unstable vibrations. Its cell is converged to about 0.3% by its stress, with any steps made between relaxations in fixed cells.", "The space group and the ground state are the bulk crystal's, as are the sizes of the errors in the later notes, though their warnings about the method hold for the layer too.", "The remaining notes are on the crystal's structure and ground state.", "r²SCAN+rVV10 can give a metal moments that are too large, or that the real one lacks, and can choose the wrong order."], "caution": "The crystal's structure or ground state is in some doubt; see the notes after the results.", "structure": {"free_layer": {"layer_group_in_its_standard_setting": "p-31m", "cell": {"a": 6.884, "b": 6.884, "gamma": 120.0}, "columns": ["element", "x", "y", "height_Å", "moment_within_its_sphere_μB"], "atoms": [["Mn", 0.3333, 0.6667, 0.0, 4.14], ["Mn", 0.6667, 0.3333, 0.0, 4.14], ["Ge", 0.0, 0.0, -1.204, 0.02], ["Ge", 0.0, 0.0, 1.204, 0.02], ["Te", 0.0, 0.3644, -1.794, -0.07], ["Te", 0.3644, 0.0, -1.794, -0.07], ["Te", 0.6356, 0.6356, -1.794, -0.07], ["Te", 0.0, 0.6356, 1.794, -0.07], ["Te", 0.3644, 0.3644, 1.794, -0.07], ["Te", 0.6356, 0.0, 1.794, -0.07]], "relaxed_in": "r²SCAN+rVV10"}, "bulk_crystal": {"cell": {"a": 6.923, "c": 20.536}, "sites": [["Mn", "6c", 0, 0, 0.1652], ["Ge", "6c", 0, 0, 0.4416], ["Te", "18f", 0.0039, 0.3659, 0.413]], "relaxed_in": "r²SCAN+rVV10", "starting_structure": "a calculated one, made by putting other elements into a structure from the Materials Project or the Crystallography Open Database and relaxing it with the learned potential PET-OMat"}}, "values": {"exfoliation_energy_meV_per_Å2": 20.9, "exfoliation_energy_meV_per_atom": 87, "layer_band_gap_eV": 0.0, "layer_states_at_fermi_level_per_eV_per_atom": 0.49, "layer_gap_of_one_spin_eV": 0.81, "layer_work_function_eV": 5.1, "layer_magnetic_order": "ferromagnetic", "layer_net_moment_μB_per_formula_unit": 4.0, "layer_thickness_between_outermost_nuclei_Å": 3.59, "layer_strain_when_freed_percent": -0.6, "layer_spacing_in_the_crystal_Å": 6.85, "shortest_contact_between_layers_Å": 3.96}, "ground_state": {"method": "r²SCAN+rVV10", "program": "dft", "energy_above_hull_meV_per_atom": 7, "magnetic_order": "ferromagnetic"}, "notes_on_the_results": {"notes": ["The layer is a half-metal, whose Fermi level lies in the gap of one spin.", "The remaining notes are on the crystal's structure and ground state.", "The Mn ions lie on a symmetry axis and, by a rough count from the net moment, may have their d level partly filled. Uniform strains that split it led to no clearly lower state, but no run started from a Jahn–Teller distortion that alternates from ion to ion. So r²SCAN+rVV10 could have missed a gap that needs such a distortion, or an order of the orbitals or charges."]}, "run_times": {"this_property": ["r²SCAN+rVV10 single point, 10 runs (10 atoms, spin-polarised): from 9 s (64 k-points, cell with vacuum) to 1.7 min (640 k-points) on 16 vCPUs, summing to 9.4 min.", "r²SCAN+rVV10 relaxation in a fixed cell, 3 runs (10 atoms, 64 k-points, spin-polarised, cell with vacuum): from 17 s (4 steps) to 32 s (5 steps) on 16 vCPUs (Intel Xeon), summing to 75 s.", "r²SCAN+rVV10 single point with band energies, 2 runs (10 atoms, 64 k-points, spin-polarised, cell with vacuum): 26 s (bands at 20 k-points) and 30 s (bands at 54 k-points) on 16 vCPUs (Intel Xeon).", "Together these used 3.1 vCPU-hours."]}}